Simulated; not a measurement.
{"formula": "CaAg2V4O12", "space_group": "P4/nbm", "property": "lattice thermal conductivity", "of": {"temperature_K": 300}, "method": {"name": "the phonons' Boltzmann equation with three-phonon, four-phonon and isotope scattering, and wave-like tunnelling between branches, on forces from r²SCAN", "program": "The DFT code, phono3py 4.13 and FourPhonon 1.3, with our own scripts for the force constants", "known_error": "In our test of r²SCAN near 300 K on 44 crystals that are bonded in three dimensions, it lay typically 13% above single crystals' measured values and 50% above polycrystals', and one in ten was off by a factor of 2."}, "notes": ["The crystal is taken as perfectly ordered, and any mixing of its elements on one kind of site, as in a solid solution, would usually lower the conductivity, and greatly if their masses differ widely.", "The conductivity is a mean over directions, for the perfect lattice as it is at 0 K, whether or not that survives to this temperature.", "The force constants were fitted to the forces in 38 randomly displaced supercells, with Born charges found by perturbation theory with r²SCAN.", "The strongest bonds set the cubic forces' share, which says little of a loosely held atom.", "The carriers' medians are weighted by the heat that each mode carries, and that of the free path needn't be the product of the other two. These medians follow whichever modes still carry the heat, so more scattering can raise them.", "Branches are counted from the lowest at each wavevector.", "The phonons' mesh has 81 wavevectors, and a listed mode's share of the heat is that of all its equivalent wavevectors together. The modes nearest Γ also stand for the longer waves that the mesh misses, so their shares, and those of the lowest frequencies, depend on the mesh.", "Tunnelling between branches is in the conductivity, and is left out of the shares of the heat and of the medians.", "The grains' walls are taken to scatter every phonon. The values by axis within one grain have the bulk crystal's tunnelling.", "An element's sites are numbered in the order in which the structure lists them.", "Wavevectors q are in the reciprocal axes of the conventional cell.", "The remaining notes are on the crystal's structure and ground state.", "r²SCAN puts Cu's and Ag's filled d levels too high, so such a compound's gap is typically 0.8 to 1.5 eV too narrow, and can close."], "values": {"conductivity_W_per_m_K": 1.7, "conductivity_by_axis_W_per_m_K": {"a": 1.6, "b": 1.6, "c": 1.8}, "isotopically_pure_conductivity_W_per_m_K": 1.7, "conductivity_in_100_nm_grains_W_per_m_K": 1.5, "conductivity_by_axis_within_one_100_nm_grain_W_per_m_K": {"a": 1.5, "b": 1.5, "c": 1.6}, "frequency_below_which_heat_is_carried_in_100_nm_grains_cm-1": {"50%": 54, "90%": 283}, "percent_of_heat_by_the_lowest_three_branches_in_100_nm_grains": 45, "lattice_thermal_diffusivity_mm2_per_s": 0.76, "isochoric_heat_capacity_MJ_per_m3_K": 2.23, "heat_carriers": {"median_free_path_nm": 9.8, "median_speed_km_per_s": 2.1, "median_lifetime_ps": 4.9, "percent_of_heat_capacity_that_carries_half_the_heat": 1.2}, "frequency_below_which_heat_is_carried_cm-1": {"50%": 49, "90%": 256}, "percent_of_heat_by_frequency_cm-1": {"0 to 100": 74, "100 to 200": 12, "200 to 300": 6, "300 to 400": 3, "400 to 500": 0, "500 to 600": 0, "600 to 700": 0, "700 to 800": 1, "over 800": 4}, "percent_of_heat_by_branch": {"1": 19, "2": 22, "3": 10, "4": 6, "5": 3, "6": 1, "7 to 114": 39}, "modes_that_carry_the_most_heat": [{"branch": 3, "at": "q = (0, 0, 1/9)", "equivalent_wavevectors": 2, "frequency_cm-1": 35, "speed_km_per_s": 4.4, "lifetime_ps": 20, "percent_of_heat": 7.4}, {"branch": 1, "at": "q = (1/3, 0, 1/9)", "equivalent_wavevectors": 8, "frequency_cm-1": 30, "speed_km_per_s": 2.1, "lifetime_ps": 13, "percent_of_heat": 6.6}, {"branch": 2, "at": "q = (1/3, 0, 1/9)", "equivalent_wavevectors": 8, "frequency_cm-1": 33, "speed_km_per_s": 2.5, "lifetime_ps": 7.9, "percent_of_heat": 5.6}, {"branch": 2, "at": "q = (1/3, 0, 0)", "equivalent_wavevectors": 4, "frequency_cm-1": 26, "speed_km_per_s": 2.5, "lifetime_ps": 11, "percent_of_heat": 4.8}, {"branch": 4, "at": "q = (1/3, 0, 0)", "equivalent_wavevectors": 4, "frequency_cm-1": 49, "speed_km_per_s": 3.6, "lifetime_ps": 4.9, "percent_of_heat": 4.5}, {"branch": 2, "at": "q = (1/3, 1/3, 1/9)", "equivalent_wavevectors": 8, "frequency_cm-1": 41, "speed_km_per_s": 2.4, "lifetime_ps": 7.7, "percent_of_heat": 4.2}, {"branch": 1, "at": "q = (1/3, 0, 0)", "equivalent_wavevectors": 4, "frequency_cm-1": 26, "speed_km_per_s": 2.3, "lifetime_ps": 8.3, "percent_of_heat": 3.1}, {"branch": 5, "at": "q = (1/3, 0, 1/9)", "equivalent_wavevectors": 8, "frequency_cm-1": 57, "speed_km_per_s": 2.3, "lifetime_ps": 3.6, "percent_of_heat": 2.2}], "heat_capacity_weighted_anharmonic_linewidth_percent_of_frequency": 3.4, "cubic_forces_at_classical_thermal_displacements_percent_of_harmonic": 15, "four_phonon_percent_of_heat_carrying_phonons_scattering": 14, "tunnelling_percent_of_conductivity": 30}, "structure": {"origin_choice": 2, "cell": {"a": 10.337, "c": 4.972}, "sites": [["Ag", "4e", 0, 0, 0], ["Ca", "2a", 0.25, 0.25, 0], ["V", "8l", 0.5267, 0.25, 0.5], ["O", "8m", 0.1299, 0.8701, 0.353], ["O", "16n", 0.0606, 0.1815, 0.2596]], "relaxed_in": "r²SCAN", "starting_structure": "a calculated one from the Materials Project"}, "ground_state": {"method": "r²SCAN", "program": "dft", "energy_above_hull_meV_per_atom": 0, "magnetic_order": "none"}, "notes_on_the_results": {"notes": ["The conductivity would be 13% higher without four-phonon scattering, and unchanged in the relaxation-time approximation.", "Our own correction for the longest sound waves, which phono3py's mesh samples poorly, gives 11% of the conductivity.", "Tunnelling isn't calculated again for the mean values without four-phonon scattering, with one isotope of each element and in grains, but is held at 0.50 W/(m K).", "By the fitted force constants, the lowest optical mode at Γ is 43 cm⁻¹, with 65% of its kinetic energy on O (59% on O2) and 28% on V; and the lowest mode of the waves that double the cell, at X, is 36 cm⁻¹, with 33% of its kinetic energy on Ag, 32% on O (23% on O2) and 29% on V. Under 40 cm⁻¹ the fit can be off by tens of cm⁻¹, and can hide a weak instability.", "A separate calculation of its harmonic spectrum, by frozen waves, found no imaginary mode at its own wavevectors."]}, "run_times": {"this_property": ["Drawing of randomly displaced supercells: 2 s on 4 vCPUs (Intel Xeon).", "r²SCAN single point, 42 runs: from 36 s (152 atoms, 4 k-points) to 2.9 min (190 atoms, 9 k-points) on 16 vCPUs, summing to 43 min.", "r²SCAN DFPT permittivity and Born charges with their ground state (38 atoms, 32 k-points, further k-points of its own for the field's response): 50 s on 16 vCPUs (AMD EPYC).", "phono3py and FourPhonon, phonon Boltzmann transport with three-phonon scattering and randomly sampled four-phonon processes, after a fit of force constants to given forces (38 atoms, 81 three-phonon q-points): 2.5 min on 16 vCPUs (AMD EPYC).", "Together these used 12 vCPU-hours."]}}